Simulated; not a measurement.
{"formula": "Rb2NaFeO3", "space_group": "Cmme", "property": "refractive index and optical absorption", "method": {"name": "r²SCAN+U by independent particles, moved to HSE06's gap, without excitons, local fields, phonons or spin–orbit coupling", "program": "dft", "known_error": "We have no test on magnets, and in our tests on 54 other crystals with direct gaps over 1.2 eV, it missed the refractive index measured below the gap by 3% on average."}, "notes": ["In a magnet one shift for all transitions is crude, and those within an ion's own shell, which colour many such crystals, are missing.", "The onsets share the error of HSE06's gap. In our tests on 44 magnetic insulators of 3d metals, HSE06 missed the measured gap, mostly an edge of absorption, by 0.7 eV on average, and was usually too wide.", "The remaining notes are on the crystal's structure and ground state.", "In our tests on oxides, the gap in r²SCAN with a U missed measured ones by 0.5 eV on average, and was about as often too wide as too narrow.", "r²SCAN+U can choose the wrong magnetic order, or give one to a crystal that really has none."], "values": {"refractive_index_at_long_wavelengths": 1.79, "electronic_permittivity": 3.19, "refractive_index_at_589_nm": 1.83, "refractive_index_at_589_nm_by_polarisation": {"along a": 1.84, "along b": 1.84, "along c": 1.83}, "birefringence_at_long_wavelengths": 0.014, "birefringence_at_589_nm": 0.014, "abbe_number": 21, "onset_of_direct_absorption_at_1_per_μm_eV": 4.26, "onset_above_band_gap_eV": 0.16, "onset_of_direct_absorption_at_10_per_μm_eV": 4.4, "direct_absorption_at_589_nm_per_μm": 0, "efficiency_of_an_ideal_solar_cell_0.5_μm_thick_by_direct_absorption_percent": 0.0}, "structure": {"cell": {"a": 6.255, "b": 11.303, "c": 6.879}, "sites": [["Rb", "4a", 0.25, 0, 0], ["Rb", "4g", 0, 0.25, 0.3449], ["Na", "4b", 0.25, 0, 0.5], ["Fe", "4g", 0, 0.25, 0.8364], ["O", "4e", 0.25, 0.25, 0], ["O", "8m", 0, 0.1107, 0.6879]], "relaxed_in": "r²SCAN+U (U = 2.5 eV on Fe)", "starting_structure": "a calculated one from the Open Quantum Materials Database"}, "ground_state": {"method": "r²SCAN+U", "program": "dft", "energy_above_hull_meV_per_atom": 0, "magnetic_order": "antiferromagnetic"}, "notes_on_the_results": {"notes": ["Every transition is moved up by 0.86 eV, which makes the least direct gap 4.14 eV, as in HSE06. The band gap in HSE06 is 4.10 eV, and without phonons nothing is absorbed between the two.", "The transition across r²SCAN+U's least direct gap is weak: its Kane energy 2|p|²/m is 0.36 eV, as a mean over polarisations (0.00 along a, 1.1 along b and 0.00 along c). That is summed over the 2 transitions within about 0.03 eV of the lowest. The first transition at that point whose mean Kane energy is 1 eV or more lies 0.61 eV higher.", "Some polarisation reaches 1 per μm at 4.18 eV, and at 4.41 eV all of them do, a spread of 0.23 eV. By axis, it is first reached at 4.41 eV along a, 4.18 eV along b and 4.34 eV along c.", "Up to 11 eV, the mean ε₂, smoothed by 0.1 eV, has peaks of 1.8 at 4.6 eV, 4.1 at 5.3 eV, 2.4 at 7.0 eV and 2.1 at 8.7 eV."]}, "run_times": {"this_property": ["HSE06 single point with band energies (28 atoms, 16 k-points, bands at 5 k-points, spin-polarised): 85 s on 16 vCPUs (Intel Xeon).", "r²SCAN+U single point with independent-particle optics (28 atoms, 96 k-points, 48-point k-mesh for the optics, 239 bands, k·p interpolation between the k-points, spin-polarised): 76 s on 16 vCPUs (AMD EPYC).", "r²SCAN+U single point with independent-particle optics (28 atoms, 96 k-points, 1 k-point for the optics, 68 empty bands, spin-polarised): 49 s on 16 vCPUs (Intel Xeon).", "Together these used 56 vCPU-minutes."]}}